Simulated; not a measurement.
{"formula": "BaCa2As2", "space_group": "P-3m1", "property": "lattice thermal conductivity", "of": {"temperature_K": 600}, "method": {"name": "the phonons' Boltzmann equation with three-phonon, four-phonon and isotope scattering, and wave-like tunnelling between branches, on forces from r²SCAN+rVV10", "program": "The DFT code, phono3py 4.13 and FourPhonon 1.3, with our own scripts for the force constants", "known_error": "In our test of r²SCAN near 300 K on 44 crystals that are bonded in three dimensions, it lay typically 13% above single crystals' measured values and 50% above polycrystals', and one in ten was off by a factor of 2."}, "notes": ["The crystal is taken as perfectly ordered, and any mixing of its elements on one kind of site, as in a solid solution, would usually lower the conductivity, and greatly if their masses differ widely.", "The conductivity is a mean over directions, for the perfect lattice as it is at 0 K, whether or not that survives to this temperature.", "The force constants were fitted to the forces in 114 randomly displaced supercells, with Born charges found by perturbation theory with r²SCAN.", "The strongest bonds set the cubic forces' share, which says little of a loosely held atom.", "The carriers' medians are weighted by the heat that each mode carries, and that of the free path needn't be the product of the other two. These medians follow whichever modes still carry the heat, so more scattering can raise them.", "Branches are counted from the lowest at each wavevector.", "The phonons' mesh has 2,601 wavevectors, and a listed mode's share of the heat is that of all its equivalent wavevectors together. The modes nearest Γ also stand for the longer waves that the mesh misses, so their shares, and those of the lowest frequencies, depend on the mesh.", "Tunnelling between branches is in the conductivity, and is left out of the shares of the heat and of the medians.", "The grains' walls are taken to scatter every phonon. The values by axis within one grain have the bulk crystal's tunnelling.", "Wavevectors q are in the reciprocal axes of the conventional cell.", "The remaining notes are on the crystal's structure and ground state.", "The gap in r²SCAN+rVV10 is typically 20 to 30% too narrow, by our tests."], "values": {"conductivity_W_per_m_K": 1.6, "conductivity_by_axis_W_per_m_K": {"a": 1.7, "b": 1.7, "c": 1.5}, "isotopically_pure_conductivity_W_per_m_K": 1.7, "conductivity_in_100_nm_grains_W_per_m_K": 1.3, "conductivity_by_axis_within_one_100_nm_grain_W_per_m_K": {"a": 1.4, "b": 1.4, "c": 1.0}, "frequency_below_which_heat_is_carried_in_100_nm_grains_cm-1": {"50%": 56, "90%": 121}, "percent_of_heat_by_the_lowest_three_branches_in_100_nm_grains": 69, "lattice_thermal_diffusivity_mm2_per_s": 1.3, "isochoric_heat_capacity_MJ_per_m3_K": 1.26, "heat_carriers": {"median_free_path_nm": 16, "median_speed_km_per_s": 2.2, "median_lifetime_ps": 6.5, "percent_of_heat_capacity_that_carries_half_the_heat": 1.4}, "frequency_below_which_heat_is_carried_cm-1": {"50%": 46, "90%": 113}, "percent_of_heat_by_frequency_cm-1": {"0 to 20": 17, "20 to 40": 24, "40 to 60": 25, "60 to 80": 14, "80 to 100": 6, "100 to 120": 6, "120 to 140": 3, "over 140": 5}, "percent_of_heat_by_branch": {"1": 24, "2": 29, "3": 23, "4": 6, "5": 4, "6": 2, "7 to 15": 12}, "modes_that_carry_the_most_heat": [{"branch": 3, "at": "q = (1/17, 0, 0)", "equivalent_wavevectors": 6, "frequency_cm-1": 20, "speed_km_per_s": 4.3, "lifetime_ps": 44, "percent_of_heat": 5.5}, {"branch": 2, "at": "q = (1/17, 0, 1/9)", "equivalent_wavevectors": 6, "frequency_cm-1": 18, "speed_km_per_s": 2.7, "lifetime_ps": 100, "percent_of_heat": 4.4}, {"branch": 2, "at": "q = (1/17, 0, 0)", "equivalent_wavevectors": 6, "frequency_cm-1": 14, "speed_km_per_s": 2.9, "lifetime_ps": 41, "percent_of_heat": 2.3}, {"branch": 1, "at": "q = (1/17, 0, 0)", "equivalent_wavevectors": 6, "frequency_cm-1": 11, "speed_km_per_s": 2.3, "lifetime_ps": 58, "percent_of_heat": 2.0}, {"branch": 3, "at": "q = (0, 0, 1/9)", "equivalent_wavevectors": 2, "frequency_cm-1": 18, "speed_km_per_s": 3.8, "lifetime_ps": 54, "percent_of_heat": 1.9}, {"branch": 1, "at": "q = (1/17, 0, 1/9)", "equivalent_wavevectors": 6, "frequency_cm-1": 14, "speed_km_per_s": 2.1, "lifetime_ps": 69, "percent_of_heat": 1.9}, {"branch": 3, "at": "q = (0, 1/17, 1/9)", "equivalent_wavevectors": 6, "frequency_cm-1": 30, "speed_km_per_s": 4.4, "lifetime_ps": 15, "percent_of_heat": 1.8}, {"branch": 1, "at": "q = (0, 1/17, 1/9)", "equivalent_wavevectors": 6, "frequency_cm-1": 14, "speed_km_per_s": 2.2, "lifetime_ps": 55, "percent_of_heat": 1.6}], "heat_capacity_weighted_anharmonic_linewidth_percent_of_frequency": 3.3, "cubic_forces_at_classical_thermal_displacements_percent_of_harmonic": 26, "four_phonon_percent_of_heat_carrying_phonons_scattering": 13, "tunnelling_percent_of_conductivity": 5}, "structure": {"cell": {"a": 4.859, "c": 7.948}, "sites": [["Ba", "1a", 0, 0, 0], ["Ca", "2d", "1/3", "2/3", 0.3622], ["As", "2d", "1/3", "2/3", 0.7442]], "relaxed_in": "r²SCAN+rVV10", "starting_structure": "a calculated one, made by putting other elements into a structure from the Materials Project or the Crystallography Open Database and relaxing it with the learned potential PET-OMat"}, "ground_state": {"method": "r²SCAN+rVV10", "program": "dft", "energy_above_hull_meV_per_atom": 0, "magnetic_order": "none"}, "notes_on_the_results": {"notes": ["The conductivity would be 17% higher without four-phonon scattering, and 2% lower in the relaxation-time approximation.", "Our own correction for the longest sound waves, which phono3py's mesh samples poorly, gives 9% of the conductivity.", "Tunnelling isn't calculated again for the mean values without four-phonon scattering, with one isotope of each element and in grains, but is held at 0.09 W/(m K).", "By the fitted force constants, the lowest optical mode at Γ is 79 cm⁻¹, moving the atoms mostly perpendicular to c, with 63% of its kinetic energy on Ba, 25% on As and 12% on Ca; and the lowest mode of the waves that double the cell, at A, is 50 cm⁻¹, moving the atoms mostly perpendicular to c, with 79% of its kinetic energy on Ba and 16% on As.", "A separate calculation of its harmonic spectrum, by frozen waves, found no imaginary mode at its own wavevectors."]}, "run_times": {"this_property": ["Drawing of randomly displaced supercells: 1 s on 4 vCPUs (Intel Xeon).", "r²SCAN+rVV10 single point, 54 runs: from 10 s (30 atoms, 2×2×2 k-mesh) to 26 s (30 atoms, 18 k-points) on 16 vCPUs (AMD EPYC), summing to 12 min.", "r²SCAN+rVV10 single point, 64 runs: from 15 s (20 atoms, 2×2×2 k-mesh) to 27 s (25 atoms, 2×2×2 k-mesh) on 4 vCPUs (AMD EPYC), summing to 21 min.", "r²SCAN DFPT permittivity and Born charges with their ground state (5 atoms, 144 k-points, further k-points of its own for the field's response): 33 s on 4 vCPUs (AMD EPYC).", "phono3py and FourPhonon, phonon Boltzmann transport with three-phonon scattering and randomly sampled four-phonon processes, after a fit of force constants to given forces (5 atoms, 2,601 three-phonon q-points): 3.7 min on 16 vCPUs (Intel Xeon).", "Together these used 5.5 vCPU-hours."]}}